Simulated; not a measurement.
{"material": "amorphous Ni₅₁Ta₂₄Zr₁₄P₁₁", "family": "amorphous metals", "design": {"base": "Ni", "second": "Ta", "second_percent": 24, "third": "P", "third_percent": 11, "fourth": "Zr", "fourth_percent": 14}, "nominal_atomic_percent": {"Ni": 51.0, "P": 11.0, "Ta": 24.0, "Zr": 14.0}, "method": "One cell of this glass, which learned potentials quenched from the melt and DFT then relaxed. One cell's values scatter about the glass's. So fast a quench leaves more disorder than a real glass has, and the composition may really crystallise or unmix. VASP then calculated the cells in r²SCAN at one k-point, without spin. A cell counts as relaxed if no force is over 0.15 eV/Å. For the moduli, our DFT code relaxed the atoms of this cell further, to a tolerance of 0.01 eV/Å, in r²SCAN at one k-point, at VASP's volume and with spin treated as in VASP. Atoms moved by up to 0.26 Å, so the moduli are of a slightly different structure from the other values'. Our DFT code then relaxed the atoms again under each of six strains, at ±1%. A cell gives no moduli if an atom then moves by over 0.15 Å. One k-point is coarse for a metal, so a finer mesh could move the moduli either way. The moduli are Voigt's averages, an upper bound. Neighbours are counted within the mean of their solid-angle shells (but within 0.4 Å of the sum of their covalent radii for a pair of B or P with B, Si, P or Ge), and their means are over the atoms. The mean bond length is over all those pairs. The check against measurements used each kind of bond's median instead, and not this mean. The formation energy is from the elements' crystals and molecules, whose runs had their own cutoff and k-meshes, with no correction.", "check_against_measurements": {"summary": "Against measurements on amorphous metals, this method's mean error, and its root-mean-square error in a change, were: density 3% high and 9% (31 cases); Young's modulus 9% low and 17% (58 cases, and 2 with no value). Over amorphous materials of all sorts, they were 1% high and 2% for 50 bond lengths, and 1% high and 13% for 53 coordination numbers. No formation energy or thermal conductivity was compared. Magnetisations were compared almost only for alloys rich in Fe, Co and Ni. The spins start parallel, so a dilute alloy can keep a moment here and really be no ferromagnet, as Co₄₅Y₅₅ did, with 0.12 T. Moduli for which DFT relaxed the atoms under strain, as here, weren't compared with measurements. In those that were, a learned potential proposed how the atoms shift, which relaxes them less fully, and so gives stiffer values. So this record's method is probably further below measured moduli, on average, than that comparison shows.", "properties": {"density": {"bar": "missed, with an error in a change of 9%, against a bar of 5.5% and 80% for predicting no change", "least_change_taken_as_resolved": "10%"}, "Young's modulus": {"bar": "unchecked", "least_change_taken_as_resolved": "22%"}}}, "atoms_in_the_cell": {"Ni": 52, "P": 11, "Ta": 25, "Zr": 14}, "density_g_per_cm3": 10.584, "youngs_modulus_gpa": 130.67, "mean_coordination": 11.588, "mean_bond_length_angstrom": 2.724, "formation_energy_ev_per_atom": -0.372, "bulk_modulus_gpa": 189.703, "shear_modulus_gpa": 47.167, "failures": [], "structure_from_the_learned_potential": {"cubic_cell_side_angstrom": 11.311, "positions_angstrom": {"Ni": [[6.872, 9.18, 10.5], [4.502, 2.154, 10.881], [2.845, 1.566, 5.687], [2.343, 7.461, 2.859], [1.681, 10.928, 9.023], [0.182, 4.656, 6.225], [9.176, 1.79, 11.128], [3.591, 11.215, 3.916], [10.989, 10.522, 3.734], [4.82, 5.424, 6.312], [8.616, 3.705, 9.639], [1.84, 6.023, 9.185], [6.947, 2.72, 0.737], [7.185, 4.715, 2.633], [11.024, 0.705, 7.918], [9.556, 8.968, 10.482], [0.462, 2.43, 5.387], [5.217, 3.792, 3.582], [9.094, 0.271, 6.293], [3.275, 2.346, 3.275], [7.811, 2.592, 5.487], [5.778, 7.593, 5.677], [5.774, 6.154, 8.673], [2.69, 3.238, 0.993], [10.762, 2.605, 9.428], [10.132, 5.136, 11.028], [7.327, 2.416, 3.231], [8.777, 1.218, 8.856], [7.273, 0.282, 4.526], [6.857, 5.019, 5.021], [2.667, 0.844, 1.455], [10.442, 9.907, 1.286], [6.385, 6.928, 2.051], [11.228, 7.235, 9.904], [8.747, 6.193, 1.666], [8.735, 9.646, 3.532], [1.373, 0.99, 3.664], [4.687, 8.444, 9.849], [1.228, 8.703, 4.806], [3.177, 7.375, 5.384], [4.34, 3.122, 7.065], [11.218, 9.536, 8.331], [1.422, 10.567, 0.114], [0.202, 3.309, 0.538], [10.887, 5.261, 2.176], [2.997, 4.923, 2.802], [2.46, 5.284, 6.976], [0.985, 8.269, 0.799], [6.217, 8.46, 7.948], [7.39, 9.457, 5.85], [6.223, 4.253, 10.123], [5.985, 6.637, 11.045]], "P": [[10.324, 7.244, 0.545], [5.568, 2.574, 8.956], [7.741, 4.739, 0.309], [10.179, 6.53, 5.476], [0.855, 4.207, 9.933], [3.79, 6.45, 10.395], [3.745, 8.929, 3.789], [6.064, 10.24, 0.987], [5.534, 10.361, 8.856], [2.428, 9.373, 7.463], [9.927, 7.82, 8.234]], "Ta": [[10.613, 11.253, 10.263], [0.892, 7.297, 7.113], [3.826, 7.261, 7.765], [7.94, 7.082, 4.059], [1.732, 9.988, 2.502], [2.085, 8.569, 9.878], [3.55, 4.103, 9.376], [0.804, 3.357, 3.037], [6.71, 0.776, 10.406], [11.264, 0.996, 1.569], [9.755, 2.67, 7.001], [4.844, 6.323, 3.796], [9.416, 4.408, 4.451], [5.257, 1.773, 4.987], [8.098, 8.588, 1.297], [1.462, 2.949, 7.649], [1.818, 1.766, 10.45], [9.793, 1.46, 4.108], [6.209, 9.479, 3.45], [3.064, 3.975, 5.098], [1.175, 5.927, 4.371], [3.914, 10.812, 10.905], [9.313, 3.276, 1.805], [10.306, 5.205, 8.307], [7.956, 6.958, 6.875]], "Zr": [[3.674, 0.874, 8.187], [6.773, 0.946, 7.235], [4.876, 4.61, 1.039], [7.05, 4.205, 7.474], [1.08, 11.115, 6.016], [8.288, 0.309, 1.797], [5.22, 1.189, 2.036], [9.957, 9.121, 5.826], [8.362, 9.964, 8.463], [10.745, 7.816, 3.078], [4.703, 9.987, 6.11], [4.217, 8.191, 1.16], [1.637, 5.785, 0.704], [8.168, 6.704, 9.854]]}}, "structure_relaxed_by_dft": {"cubic_cell_side_angstrom": 11.299, "positions_angstrom": {"Ni": [[6.819, 9.221, 10.48], [4.472, 2.117, 10.858], [2.86, 1.639, 5.652], [2.311, 7.476, 2.872], [1.575, 10.924, 8.943], [0.032, 4.77, 6.307], [9.157, 1.788, 11.098], [3.599, 11.226, 3.899], [10.962, 10.568, 3.757], [4.846, 5.443, 6.38], [8.713, 3.668, 9.561], [1.804, 5.997, 9.187], [6.94, 2.674, 0.747], [7.235, 4.712, 2.663], [10.717, 0.393, 7.897], [9.488, 8.953, 10.539], [0.564, 2.719, 5.245], [5.235, 3.799, 3.482], [9.025, 0.238, 6.103], [3.275, 2.391, 3.237], [7.841, 2.56, 5.506], [5.741, 7.602, 5.692], [5.705, 6.124, 8.738], [2.679, 3.245, 0.932], [10.831, 2.405, 9.352], [10.018, 5.172, 11.102], [7.3, 2.393, 3.257], [8.697, 1.28, 8.845], [7.18, 0.243, 4.498], [6.82, 4.938, 5.02], [2.685, 0.845, 1.409], [10.451, 9.901, 1.342], [6.385, 6.897, 2.069], [11.175, 7.234, 9.963], [8.675, 6.216, 1.646], [8.735, 9.644, 3.603], [1.4, 1.052, 3.664], [4.645, 8.458, 9.796], [1.346, 8.853, 4.997], [3.169, 7.333, 5.332], [4.322, 3.128, 7.071], [11.168, 9.354, 8.452], [1.443, 10.533, 0.106], [0.141, 3.28, 0.454], [10.806, 5.307, 2.17], [3.026, 4.935, 2.742], [2.424, 5.283, 6.968], [1.024, 8.275, 0.814], [6.209, 8.443, 7.955], [7.411, 9.396, 5.843], [6.298, 4.189, 10.126], [5.961, 6.651, 11.1]], "P": [[10.319, 7.261, 0.626], [5.536, 2.588, 8.908], [7.806, 4.67, 0.29], [10.138, 6.577, 5.394], [1.022, 4.042, 9.933], [3.812, 6.451, 10.374], [3.744, 8.925, 3.756], [6.06, 10.257, 0.994], [5.535, 10.362, 8.815], [2.348, 9.401, 7.31], [9.882, 7.645, 8.203]], "Ta": [[10.555, 11.213, 10.326], [0.857, 7.229, 7.122], [3.816, 7.322, 7.716], [7.931, 7.054, 4.092], [1.722, 10.013, 2.548], [2.059, 8.559, 9.836], [3.56, 4.132, 9.382], [0.832, 3.438, 2.905], [6.665, 0.769, 10.391], [11.29, 0.993, 1.574], [9.85, 2.579, 6.944], [4.875, 6.329, 3.789], [9.447, 4.393, 4.433], [5.3, 1.887, 5.013], [8.062, 8.587, 1.335], [1.513, 2.985, 7.588], [1.869, 1.67, 10.414], [9.858, 1.542, 4.092], [6.206, 9.44, 3.436], [3.166, 4.066, 5.063], [1.188, 5.877, 4.389], [3.908, 10.76, 10.851], [9.291, 3.217, 1.82], [10.507, 5.109, 8.541], [7.87, 6.949, 6.855]], "Zr": [[3.689, 0.845, 8.178], [6.774, 0.917, 7.233], [4.899, 4.587, 0.999], [7.061, 4.164, 7.475], [0.985, 0.03, 6.037], [8.309, 0.287, 1.809], [5.206, 1.196, 2.037], [10.017, 9.148, 5.892], [8.399, 9.915, 8.465], [10.767, 7.819, 3.132], [4.684, 10.002, 6.034], [4.214, 8.201, 1.15], [1.585, 5.78, 0.641], [8.098, 6.676, 9.839]]}}, "run_times": ["melt and quench on the learned potential PET-MAD-S 1.6, 6 runs (98 to 102 atoms): 5,474 to 6,147 s each on 4 vCPUs (AMD EPYC).", "tight r²SCAN relaxation in our DFT code, 6 runs (98 to 102 atoms): 39 to 151 s each on 16 vCPUs (AMD EPYC, Intel Xeon).", "r²SCAN relaxations in our DFT code at a strain of each sign, 30 runs (98 to 102 atoms): 71 to 264 s each on 16 vCPUs (AMD EPYC, Intel Xeon)."]}